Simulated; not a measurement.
{"formula": "MoSi2", "space_group": "I4/mmm", "property": "the thermal expansion, the Grüneisen parameter, and the volume and bulk modulus when warm", "method": {"name": "quasi-harmonic phonons, starting from the crystal as relaxed in r²SCAN", "program": "The DFT code; the learned potential PET-OMAD; the learned potential PET-MAD; the learned potential PET-OMat", "settings": {"functional": "PBEsol", "axes": false}, "run_in": "PBEsol", "by_quantity": ["bulk modulus: PBEsol, Reuss's bound at 300 K, on the crystal relaxed again in that", "Grüneisen parameter: PBEsol, quasi-harmonic to first order, at 300 K, on the crystal relaxed again in that", "heat capacity: PBEsol, quasi-harmonic to first order, at constant pressure, with the electrons' part, if any, at 300 K, on the crystal relaxed again in that", "linear thermal expansion: PBEsol, quasi-harmonic to first order, at 300 K, on the crystal relaxed again in that; a mean over directions", "mean linear thermal expansion: PBEsol, quasi-harmonic to first order, on the crystal relaxed again in that; a mean over directions"], "in_general": "Phonons at a few wavevectors are calculated with the crystal pulled and pushed, after relaxing it in the chosen functional. Grüneisen's relation gives the expansion, at the volume of 0 K. Further anharmonicity and magnetic disorder are left out. For 50 simple crystals at 300 K, PBEsol and r²SCAN were typically 5–10% off measurement, and one time in ten a quarter off (Adachi, 2009; Corruccini and Gniewek, 1961; others). The DFT code gives the forces and stresses. Our own scripts take the compliance and the phonons by finite differences, and sum over the modes. Learned potentials, on structures that they relaxed, usually guide the choice of wavevectors and swelling.", "caveats": ["Learned potentials only chose its wavevectors and screened its stability.", "This first-order formula was chosen here over the full quasi-harmonic one because it matched measured expansions better, and this crystal may have been among those compared."]}, "structure": {"cell": {"a": 3.202, "c": 7.819}, "sites": [["Mo", "2a", 0, 0, 0], ["Si", "4e", 0, 0, 0.3353]], "relaxed_in": "r²SCAN", "starting_structure": "a measured one from the Crystallography Open Database"}, "values": {"mean_linear_thermal_expansion_at_300_K_by_PBEsol_in_10⁻⁶/K": 6.8, "mean_linear_thermal_expansion_from_300_to_1000_K_by_PBEsol_in_10⁻⁶/K": 7.6, "mean_Grüneisen_parameter_at_300_K_by_PBEsol": 1.65, "thermal_pressure_coefficient_at_300_K_by_PBEsol_in_MPa/K": 4.36, "Reuss_bulk_modulus_at_300_K_by_PBEsol_in_GPa": "211.8 (and 218.6 at 0 K without vibrations)", "heat_capacity_at_constant_pressure_at_300_K_by_PBEsol_in_J/(K·mol_of_atoms)": 21.4, "volume_at_300_K_with_vibrations_by_PBEsol_in_Å³_per_atom": "13.38 (and 13.27 without them)", "mean_linear_thermal_expansion_at_300_K_in_the_full_quasi-harmonic_approximation_by_PBEsol_in_10⁻⁶/K": 7.0, "share_of_the_positive_part_of_the_expansion_at_300_K_that_modes_with_a_negative_Grüneisen_parameter_cancel_by_PBEsol_in_%": 0}, "notes_on_the_results": {"notes": ["Thermal expansion, quasi-harmonic to first order, in the DFT code with PBEsol, after relaxing the crystal again in that method, to 13.27 Å³ per atom. The phonons are frozen waves at 9 special wavevectors, in supercells of up to 12 atoms, with the crystal pulled and pushed by up to 0.8%. The wavevectors were chosen by the learned potentials PET-OMAD and PET-MAD, which give 7.4 and 8.0 × 10⁻⁶/K for the mean coefficient, on structures that the potentials relaxed and DFT didn't. In our tests such a set typically missed a denser one's mean coefficient by 1%, and one time in ten by 4%.", "At 300 K the mean linear coefficient is 6.8 × 10⁻⁶/K. The mean coefficient is 2.4 at 100 K, 5.6 at 200 K, 7.3 at 400 K, 7.5 at 500 K, 7.8 at 700 K, 7.9 at 1000 K and 8.0 at 1300 K, and averages 7.6 from 300 to 1000 K. The modes and the stiffness are kept as at 0 K, so a real crystal's coefficient usually rises further when hot.", "At 300 K the coefficient is the mean Grüneisen parameter, 1.65, times the heat capacity, 2.64 J/(K cm³), over three times the bulk modulus, 214.5 GPa by Reuss's bound, all at the volume that zero-point motion gives at 0 K. The first two multiply to the thermal pressure coefficient, by which the pressure rises at fixed volume: 4.36 MPa/K. The full quasi-harmonic approximation, which lets the crystal soften as it swells and here, as a simplification, takes each frequency as a straight line in the strain, gives 7.0 × 10⁻⁶/K, which is no surer.", "The lowest third of the modes, at 205 cm⁻¹ on average and with 67% of their kinetic energy on Mo, have a Grüneisen parameter of 1.46, and add 2.2 × 10⁻⁶/K to the mean coefficient. For the middle third (282 cm⁻¹, 73% on Si) those are 1.81 and 2.5, and for the highest (380 cm⁻¹, 95% on Si) 1.70 and 2.1. In our test, a finer set of wavevectors typically moved such a parameter by under 0.1, but by up to 0.4, and a frequency by up to 6%. No mode at these wavevectors has a negative Grüneisen parameter.", "Zero-point motion changes the static crystal's volume by +0.50%, and warming to 300 K by a further +0.34%, which makes 13.38 Å³ per atom. That takes the bulk modulus from the static crystal's 218.6 GPa to 211.8. The heat capacity at 300 K is 21.2 J/(K·mol of atoms) at constant volume, and 21.4 at constant pressure. Of each, 0.1 is the electrons'.", "The calculated modes' frequencies follow, in cm⁻¹ at the volume of 0 K, with each one's Grüneisen parameter under an even pressure in brackets. At q = (0, 0, 1/2), which stands for 6.2% of the zone: 2 × 115 (1.18), 175 (1.69), 2 × 267 (1.85), 2 × 322 (2.13), 384 (1.54), 418 (1.35). At q = (1/4, 0, 1/4), which stands for 12.5% of the zone: 139 (1.22), 142 (1.70), 204 (1.58), 268 (2.04), 296 (1.79), 305 (2.09), 315 (1.75), 393 (1.53), 433 (1.56). At q = (1/4, 0, 3/4), which stands for 12.5% of the zone: 182 (1.67), 190 (1.22), 246 (1.43), 247 (1.91), 274 (1.83), 312 (2.09), 318 (1.85), 375 (1.67), 429 (1.49). At q = (1/2, 0, 0), which stands for 12.5% of the zone: 188 (2.25), 215 (1.36), 253 (1.33), 257 (2.21), 261 (1.74), 294 (1.78), 336 (1.44), 357 (2.02), 455 (1.54). At q = (1/4, 1/4, 1/2), which stands for 12.5% of the zone: 187 (0.94), 196 (1.47), 254 (1.62), 268 (1.89), 275 (1.85), 293 (1.83), 356 (1.94), 391 (1.62), 398 (1.55). At q = (1/4, 1/4, 0), which stands for 6.2% of the zone: 151 (0.67), 172 (1.47), 246 (1.91), 247 (1.80), 279 (2.11), 318 (2.17), 356 (1.22), 360 (1.78), 434 (1.55). At q = (1/4, 1/4, 1), which stands for 6.2% of the zone: 234 (1.59), 239 (1.25), 240 (1.56), 251 (1.39), 279 (1.94), 299 (1.53), 351 (2.13), 355 (1.85), 412 (1.52). At q = (1/2, 1/4, 1/4), which stands for 25.0% of the zone: 209 (1.36), 227 (1.44), 247 (1.60), 262 (1.61), 280 (1.62), 310 (1.77), 355 (1.81), 375 (1.79), 414 (1.63). At q = (1/2, 1/2, 1/2), which stands for 6.2% of the zone: 219 (1.80), 2 × 226 (0.83), 2 × 283 (1.89), 319 (1.81), 378 (1.54), 2 × 387 (1.78). Here q is in the reciprocal axes of the conventional cell.", "In DFT the crystal is stable at the wavevectors that were calculated, near the volume that zero-point motion gives it, and hasn't been tested elsewhere. The electrons are smeared by 0.25 eV, which can hide an instability that comes from states near the Fermi level. The crystal is stable throughout the zone in the learned potentials PET-OMAD, PET-MAD and PET-OMat, on structures that the potentials relaxed and DFT didn't. Left out are defects, melting and other changes of phase, and any anharmonicity beyond the modes' shift with strain."], "on_the_method": {"caveats": ["The wavevectors were chosen by the learned potentials PET-OMAD and PET-MAD, which give 7.4 and 8.0 × 10⁻⁶/K for the mean coefficient, on structures that the potentials relaxed and DFT didn't. In our tests such a set typically missed a denser one's mean coefficient by 1%, and one time in ten by 4%.", "For the middle third (282 cm⁻¹, 73% on Si) those are 1.81 and 2.5, and for the highest (380 cm⁻¹, 95% on Si) 1.70 and 2.1. In our test, a finer set of wavevectors typically moved such a parameter by under 0.1, but by up to 0.4, and a frequency by up to 6%."]}}, "run_times": {"this_calculation": ["PBEsol single point, 57 runs: from 1 s (3 atoms, 200 k-points) to 24 s (12 atoms, 220 k-points) on 4 vCPUs, summing to 11 min.", "PBEsol relaxation, 2 runs (3 atoms): 3 s (972 k-points, 4 steps) and 11 s (5,400 k-points, 5 steps) on 4 vCPUs (AMD EPYC).", "The learned potential PET-OMAD, relaxation, and quasi-harmonic phonons in supercells (3-atom unit cell): 23 s on 4 vCPUs (Intel Xeon).", "The learned potential PET-MAD, relaxation, and quasi-harmonic phonons in supercells (3-atom unit cell): 38 s on 4 vCPUs (Intel Xeon).", "The learned potential PET-OMat, relaxation, and quasi-harmonic phonons in supercells (3-atom unit cell): 22 s on 4 vCPUs (Intel Xeon).", "Together these used 51 vCPU-minutes."]}}